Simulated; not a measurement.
{"molecule": "Ta(NEt)Br3", "what": "How tribromo(ethylimido)tantalum ionises, takes up an electron and breaks into ions, in the gas", "formula": "C2H5Br3NTa", "ligands": {"NEt": "ethylimido"}, "about": "Each species is calculated as one molecule in vacuum, in its lowest form found. Molecules are chosen to fill series, and some have never been made.", "series": ["The ions of TaBr3X (X doubly bound), in the gas", "The ions of Ta(NEt)X3, in the gas", "Ions by the loss of X from TaBr3X (X doubly bound), in the gas", "Ions by the loss of NEt from Ta(NEt)X3, in the gas", "Ions by the loss of Br from TaBr3X (X doubly bound), in the gas", "Ions by the loss of X from Ta(NEt)X3, in the gas"], "method": {"program": "PySCF 2.15.1, with density fitting. Our own code converges most of its orbitals, by direct minimisation, moves the atoms, and does some of its sums in a faster order.", "structures": "Relaxed in ωB97X-D3(BJ) and def2-TZVP (def2-SVP on C and H past 12 atoms), with core potentials beyond Kr, and with diffuse s and p functions for an anion. Differences of its forces gave the harmonic vibrations. Hirshfeld's charges and spins rest on spherical, spin-restricted Hartree–Fock atoms in their ground configurations, with fractional fillings.", "search": "A neutral's shapes, conformers and spins were searched with the learned potential OrbMol-v2, and then with DFT. Each ion was relaxed in its likely spins, first in def2-SVP, from the neutral's structure, from forms that the potential proposed and, with up to 8 atoms, from stretched and bent ones. It's the lowest form that any start reached, even if its bonds changed. Other isomers weren't searched for, and may lie lower. For NEt⁺, a low form with other bonds that the search had passed over was then tried in ωB97M-V. Whatever its spin, such a further form is given only if, with the shared terms, it's over 0.05 eV below the first in ωB97M-V, and below it in another functional too.", "energies": "Differences of single points on those structures, with all electrons and scalar relativity (X2C), in x2c-TZVPPall with diffuse s, p and d functions (on H, x2c-TZVPall with a diffuse s). Each electronic state is the lowest found in ωB97X-D3(BJ), and the other methods start from it. Open shells are unrestricted, and so is a singlet where that was found to lower it. The main method is ωB97M-V, whose VV10 term is added after convergence, and B2GP-PLYP is a double hybrid. Each species has the spin that is lowest in ωB97M-V, unless all three other functionals put another lower. PBE0, and r²SCAN more so, tend to spread a hole or an extra electron too widely, which makes such ions too stable. An anion counts only if it holds its electron, in ωB97M-V and at its own structure, since the energy of one that doesn't depends on the basis.", "CCSD(T)": "On BHandHLYP's determinant of the same state, in x2c-QZVPPall with diffuse s to f functions (on H, x2c-TZVPPall with diffuse s and p). The empty orbitals are cut to the natural ones with fillings over about 10⁻⁴, and MP2 adds the rest. The valence is correlated, with the outer core of groups 1 to 12 and the filled d shell of groups 13 and 14. It isn't extrapolated to a complete basis.", "shared_terms": "Every method's value includes the same spin–orbit shift, from two-component X2C with Boettger's screening, in a split-valence basis, with 30% exact and 70% non-collinear Slater exchange, whose spin part is scaled where a transition metal's spin would otherwise change. In tests that scaling itself lowered a state by up to 0.14 eV (2% of an ionisation energy), and which states had it isn't recorded. The shift can also miss much of a degenerate level's lowering, which matters most in small radicals of heavy metals. Adiabatic values and thresholds are for 0 K, with the same unscaled zero-point energies. Vertical ones have none. An affinity is positive where the anion lies below the neutral.", "neutrals_whose_search_was_refined_in_PBE0-D3(BJ)_in_dft": ["Ta(NEt)Br3", "TaBr3", "Ta(NEt)Br2"]}, "checks_against_measurements": ["On 24 measured vertical ionisation energies of transition metals' compounds (d⁰ and d¹⁰ halides and oxides, metallocenes and two carbonyls), ωB97M-V is off by a mean of 0.22 eV (2.3%), which passes the limit of 5% that was set beforehand, as do its trends. It had no case like this one, so this counts as unchecked.", "On 23 measured adiabatic ionisation energies of transition metals' compounds (small oxides, carbonyls, Cp compounds and three monofluorides), ωB97M-V is off by a mean of 0.22 eV (2.9%), which passes the limit of 5% that was set beforehand, as do its trends. It had no case like this one, so this counts as unchecked.", "On 36 measured adiabatic electron affinities of transition metals' compounds (mostly oxides and carbonyls, with only two halides), ωB97M-V is off by a mean of 0.20 eV (9.8%), which passes the limit of 12% that was set beforehand, as do its trends. It had no case like this one, so this counts as unchecked.", "On 14 measured vertical detachment energies (two thirds of them of metal halides' closed-shell anions), ωB97M-V is off by a mean of 0.13 eV (2.7%), but that is too few to judge. It gave no value for 1 more. Its mean signed error is -2.0%, and its largest is 0.22 eV. Its differences between related molecules are 17% off, and 5 of the 5 that are clearly not zero have the right sign. The other methods' mean errors are PBE0-D3(BJ) 11.1% on 14, r²SCAN-D4 15.0% on 14, B2GP-PLYP-D3(BJ) 5.4% on 14, CCSD(T) 1.2% on 14.", "On 16 measured thresholds of dissociative ionisation (of halomethanes, three hydrides and three carbonyls), ωB97M-V is off by a mean of 0.25 eV (2.1%), which passes the limit of 3% that was set beforehand, as do its trends. It had no case like this one, so this counts as unchecked.", "Vertical affinities and the other thresholds have no check of their own."], "check_of_the_search": "120 of these molecules, of up to 25 atoms, were drawn at random and calculated again from other starts, with twice the search. Of 63 main-group ones, 59 kept their ionisation energies and adiabatic affinity within 0.05 eV (about 0.5% of an ionisation energy), and in 1 a value changed by over 0.2 eV or only one search found the ion. Of 57 with a transition metal, 54 kept their ionisation energies and adiabatic affinity within 0.05 eV (about 0.5% of an ionisation energy), and in none a value changed by over 0.2 eV or only one search found the ion.", "check_in_a_second_code": "Psi4 1.11 repeated ωB97M-V's single points for 56 small molecules drawn at random, from its own first guess and with no search for the electronic state. Of 99 adiabatic ionisation energies and affinities, 88 agree within 0.02 eV (about 0.2% of an ionisation energy, or 1% of an affinity), and 9 differ by over 0.1 eV. In 8 of those Psi4's total energies are the higher, as they would be if it stopped in a higher state. The median difference is 0.3 meV. ", "doubts": ["Some of these results are doubtful; see the notes after them."], "ionisation": {"vertical_ionisation_energy": {"eV": {"ωB97M-V": 9.59, "PBE0-D3(BJ)": 9.3, "r²SCAN-D4": 9.11, "B2GP-PLYP-D3(BJ)": 9.72, "CCSD(T)": 9.76}, "agreement": "They agree on its sign, and span 0.65 eV (7% of ωB97M-V's).", "of_which_eV": {"spin–orbit": -0.03}}, "adiabatic_ionisation_energy": {"eV": {"ωB97M-V": 9.09, "PBE0-D3(BJ)": 8.87, "r²SCAN-D4": 8.72, "B2GP-PLYP-D3(BJ)": 9.21, "CCSD(T)": 9.28}, "agreement": "They agree on its sign, and span 0.56 eV (6% of ωB97M-V's).", "of_which_eV": {"zero-point": -0.08, "spin–orbit": -0.01}}, "the_ion's_relaxation_from_the_neutral's_structure_in_ωB97M-V_eV": -0.44, "the_orbital_that_is_emptied_in_ωB97M-V": {"percent_on": {"N 2p": 48, "Br 4p": 25, "Ta 5d": 13, "H 1s": 9, "C 2p": 4}, "rms_radius_Å": 2.0, "without_that_electron_it_is_a": "doublet"}}, "attachment": {"vertical_electron_affinity": {"eV": {"ωB97M-V": 1.12, "PBE0-D3(BJ)": 1.0, "r²SCAN-D4": 0.9, "B2GP-PLYP-D3(BJ)": 0.8, "CCSD(T)": 0.92}, "agreement": "They agree on its sign, and span 0.32 eV (29% of ωB97M-V's).", "of_which_eV": {"spin–orbit": 0.11}}, "adiabatic_electron_affinity": {"eV": {"ωB97M-V": 1.47, "PBE0-D3(BJ)": 1.31, "r²SCAN-D4": 1.24, "B2GP-PLYP-D3(BJ)": 1.17, "CCSD(T)": 1.34}, "agreement": "They agree on its sign, and span 0.30 eV (20% of ωB97M-V's).", "of_which_eV": {"zero-point": 0.04, "spin–orbit": 0.02}}, "anion's_vertical_detachment_energy": {"eV": {"ωB97M-V": 1.94, "PBE0-D3(BJ)": 1.78, "r²SCAN-D4": 1.68, "B2GP-PLYP-D3(BJ)": 1.59, "CCSD(T)": 1.72}, "agreement": "They agree on its sign, and span 0.35 eV (18% of ωB97M-V's).", "of_which_eV": {"spin–orbit": 0.03}}, "the_ion's_relaxation_from_the_neutral's_structure_in_ωB97M-V_eV": -0.4, "the_extra_electron's_orbital_in_the_relaxed_anion_in_ωB97M-V": {"percent_on": {"Ta 5d": 70, "Br 4p": 19, "beyond the free atoms' filled and partly filled shells": 6}, "rms_radius_Å": 1.8, "without_that_electron_it_is_a": "singlet"}}, "breaking": {"a_threshold_is": "The least energy that an electron has to bring, for two parts at rest in their lowest forms. An ion can appear later than that, since no barrier or rate of breaking is calculated, and attachment happens only at the molecule's resonances, which aren't calculated either. A negative threshold means that the step gives out energy. To break a bond into neutrals or an ion pair, an electron usually has to excite the molecule first, which can take several eV more than the energy given. Only the breaks that are listed were calculated, and another, such as one within a ligand or the loss of H2 or HX, may need less.", "breaks": [{"parts": [{"species": "TaBr3", "name": "tantalum tribromide", "spins": {"TaBr3": "triplet"}, "notes": ["Its ions weren't calculated here."]}, {"species": "NEt", "name": "ethylnitrene", "spins": {"NEt": "triplet", "NEt⁺": "doublet", "NEt⁻": "doublet"}, "in_ωB97M-V_eV": {"adiabatic ionisation energy, to NEt⁺ (rearranged)": 6.88, "adiabatic electron affinity": 0.22}, "notes": ["NEt⁺ has 1 stretched or broken C–C bond (2.59 Å) and 1 new C–N contact at a bonding distance (1.42 Å).", "In the search's def2-SVP, the lowest form with the neutral's bonds is a quartet 4.5 eV higher, which may not be a minimum."]}], "thresholds": [{"bond dissociation energy at 0 K": "Ta(NEt)Br3 → TaBr3 + NEt", "eV": {"ωB97M-V": 6.14, "PBE0-D3(BJ)": 6.14, "r²SCAN-D4": 6.17, "B2GP-PLYP-D3(BJ)": 6.69, "CCSD(T)": 6.48}, "agreement": "They agree on its sign, and span 0.55 eV (9% of ωB97M-V's).", "of_which_eV": {"zero-point": -0.15, "spin–orbit": -0.02}}, {"dissociative ionisation": "e⁻ + Ta(NEt)Br3 → TaBr3 + NEt⁺ (rearranged) + 2 e⁻", "eV": {"ωB97M-V": 13.02, "PBE0-D3(BJ)": 13.04, "r²SCAN-D4": 13.02, "B2GP-PLYP-D3(BJ)": 13.58, "CCSD(T)": 13.43}, "agreement": "They agree on its sign, and span 0.56 eV (4% of ωB97M-V's).", "of_which_eV": {"zero-point": -0.17, "spin–orbit": -0.02}, "dissociation_energy_of_Ta(NEt)Br3⁺_into_these_in_ωB97M-V_eV": 3.93}, {"dissociative attachment": "e⁻ + Ta(NEt)Br3 → TaBr3 + NEt⁻", "eV": {"ωB97M-V": 5.92, "PBE0-D3(BJ)": 5.95, "r²SCAN-D4": 5.88, "B2GP-PLYP-D3(BJ)": 6.49, "CCSD(T)": 6.27}, "agreement": "They agree on its sign, and span 0.61 eV (10% of ωB97M-V's).", "of_which_eV": {"zero-point": -0.25, "spin–orbit": -0.02}, "dissociation_energy_of_Ta(NEt)Br3⁻_into_these_in_ωB97M-V_eV": 7.39}]}, {"parts": [{"species": "Ta(NEt)Br2", "name": "dibromo(ethylimido)tantalum", "spins": {"Ta(NEt)Br2": "doublet", "Ta(NEt)Br2⁺": "singlet", "Ta(NEt)Br2⁻": "singlet"}, "in_ωB97M-V_eV": {"adiabatic ionisation energy": 7.7, "adiabatic electron affinity": 1.51}}, {"species": "Br", "name": "bromine atom", "spins": {"Br": "doublet", "Br⁺": "triplet", "Br⁻": "singlet"}, "in_ωB97M-V_eV": {"adiabatic ionisation energy": 11.71, "adiabatic electron affinity": 3.23}}], "thresholds": [{"bond dissociation energy at 0 K": "Ta(NEt)Br3 → Ta(NEt)Br2 + Br", "eV": {"ωB97M-V": 4.12, "PBE0-D3(BJ)": 4.25, "r²SCAN-D4": 4.31, "B2GP-PLYP-D3(BJ)": 4.41, "CCSD(T)": 4.21}, "agreement": "They agree on its sign, and span 0.29 eV (7% of ωB97M-V's).", "of_which_eV": {"zero-point": -0.04, "spin–orbit": -0.14}}, {"dissociative ionisation": "e⁻ + Ta(NEt)Br3 → Ta(NEt)Br2⁺ + Br + 2 e⁻", "eV": {"ωB97M-V": 11.82, "PBE0-D3(BJ)": 11.82, "r²SCAN-D4": 11.89, "B2GP-PLYP-D3(BJ)": 11.87, "CCSD(T)": 11.84}, "agreement": "They agree on its sign, and span 0.07 eV (1% of ωB97M-V's).", "of_which_eV": {"zero-point": -0.02, "spin–orbit": -0.15}, "dissociation_energy_of_Ta(NEt)Br3⁺_into_these_in_ωB97M-V_eV": 2.73}, {"dissociative ionisation": "e⁻ + Ta(NEt)Br3 → Ta(NEt)Br2 + Br⁺ + 2 e⁻", "eV": {"ωB97M-V": 15.83, "PBE0-D3(BJ)": 16.0, "r²SCAN-D4": 16.12, "B2GP-PLYP-D3(BJ)": 16.08, "CCSD(T)": 15.88}, "agreement": "They agree on its sign, and span 0.29 eV (2% of ωB97M-V's).", "of_which_eV": {"zero-point": -0.04, "spin–orbit": -0.19}, "dissociation_energy_of_Ta(NEt)Br3⁺_into_these_in_ωB97M-V_eV": 6.74}, {"dissociative attachment": "e⁻ + Ta(NEt)Br3 → Ta(NEt)Br2⁻ + Br", "eV": {"ωB97M-V": 2.6, "PBE0-D3(BJ)": 2.86, "r²SCAN-D4": 2.92, "B2GP-PLYP-D3(BJ)": 3.03, "CCSD(T)": 2.62}, "agreement": "They agree on its sign, and span 0.43 eV (17% of ωB97M-V's).", "of_which_eV": {"zero-point": -0.07, "spin–orbit": -0.18}, "dissociation_energy_of_Ta(NEt)Br3⁻_into_these_in_ωB97M-V_eV": 4.07}, {"dissociative attachment": "e⁻ + Ta(NEt)Br3 → Ta(NEt)Br2 + Br⁻", "eV": {"ωB97M-V": 0.89, "PBE0-D3(BJ)": 0.99, "r²SCAN-D4": 0.98, "B2GP-PLYP-D3(BJ)": 1.17, "CCSD(T)": 0.95}, "agreement": "They agree on its sign, and span 0.28 eV (31% of ωB97M-V's).", "of_which_eV": {"zero-point": -0.04, "spin–orbit": 0.02}, "dissociation_energy_of_Ta(NEt)Br3⁻_into_these_in_ωB97M-V_eV": 2.36}, {"ion pair": "e⁻ + Ta(NEt)Br3 → Ta(NEt)Br2⁺ + Br⁻ + e⁻", "eV": {"ωB97M-V": 8.59, "PBE0-D3(BJ)": 8.56, "r²SCAN-D4": 8.56, "B2GP-PLYP-D3(BJ)": 8.64, "CCSD(T)": 8.58}, "agreement": "They agree on its sign, and span 0.08 eV (1% of ωB97M-V's).", "of_which_eV": {"zero-point": -0.02, "spin–orbit": 0.0}}]}], "notes": ["Some or all of the channels that give an ion of TaBr3 are missing here, and they may need much less than those given."]}, "structures": [{"species": "Ta(NEt)Br3", "spin": "singlet", "in_ωB97X-D3(BJ)": {"parts": [{"part": "Ta", "count": 1, "Hirshfeld_charge_e": 0.55}, {"part": "NEt", "count": 1, "distances_Å": {"Ta–N": 1.734}, "Hirshfeld_charge_e": -0.17}, {"part": "Br", "count": 3, "distances_Å": {"Ta–Br": 2.436}, "Hirshfeld_charge_e": -0.13}], "angles_degrees": {"Br–Ta–Br": [112], "Br–Ta–N": [107]}, "zero_point_energy_eV": 2.021, "atoms_Å": "Ta 0.000 0.000 0.000; C 2.202 1.215 3.050; C 1.466 2.000 1.970; N 0.788 1.123 1.061; H 1.501 0.604 3.623; H 2.710 1.897 3.735; H 2.945 0.552 2.601; H 2.167 2.618 1.399; H 0.727 2.673 2.419; Br -2.381 0.514 0.073; Br 0.481 -2.224 0.867; Br 0.952 0.339 -2.217"}}, {"species": "Ta(NEt)Br3⁺", "spin": "doublet", "⟨S²⟩_in_ωB97M-V": 0.76, "starts_relaxed": {"by the learned potential": 24, "by DFT": 3}, "in_ωB97X-D3(BJ)": {"parts": [{"part": "Ta", "count": 1, "Hirshfeld_charge_e": 0.65, "Hirshfeld_spin": 0.07}, {"part": "NEt", "count": 1, "distances_Å": {"Ta–N": 1.855}, "Hirshfeld_charge_e": 0.19, "Hirshfeld_spin": 0.81}, {"part": "Br", "count": 1, "distances_Å": {"Ta–Br": 2.374}, "Hirshfeld_charge_e": 0.03, "Hirshfeld_spin": 0.0}, {"part": "Br", "count": 1, "distances_Å": {"Ta–Br": 2.369}, "Hirshfeld_charge_e": 0.05, "Hirshfeld_spin": 0.04}, {"part": "Br", "count": 1, "distances_Å": {"Ta–Br": 2.361}, "Hirshfeld_charge_e": 0.08, "Hirshfeld_spin": 0.09}], "angles_degrees": {"Br–Ta–Br": [109, 112, 114], "Br–Ta–N": [106, 107, 108]}, "zero_point_energy_eV": 1.939, "atoms_Å": "Ta 0.000 0.000 0.000; C -2.066 1.438 -3.272; C -1.973 1.843 -1.810; N -1.134 1.053 -1.023; H -1.086 1.493 -3.748; H -2.744 2.113 -3.796; H -2.449 0.420 -3.366; H -2.958 1.839 -1.301; H -1.646 2.890 -1.668; Br 0.615 1.233 1.934; Br 1.929 -0.430 -1.306; Br -1.245 -1.932 0.539"}}, {"species": "Ta(NEt)Br3⁻", "spin": "doublet", "⟨S²⟩_in_ωB97M-V": 0.76, "starts_relaxed": {"by the learned potential": 24, "by DFT": 3}, "in_ωB97X-D3(BJ)": {"parts": [{"part": "Ta", "count": 1, "Hirshfeld_charge_e": 0.36, "Hirshfeld_spin": 0.82}, {"part": "NEt", "count": 1, "distances_Å": {"Ta–N": 1.768}, "Hirshfeld_charge_e": -0.38, "Hirshfeld_spin": -0.02}, {"part": "Br", "count": 2, "distances_Å": {"Ta–Br": 2.549}, "Hirshfeld_charge_e": -0.35, "Hirshfeld_spin": 0.09}, {"part": "Br", "count": 1, "distances_Å": {"Ta–Br": 2.518}, "Hirshfeld_charge_e": -0.29, "Hirshfeld_spin": 0.02}], "angles_degrees": {"Br–Ta–Br": [92, 116], "Br–Ta–N": [108, 109, 113]}, "zero_point_energy_eV": 1.983, "atoms_Å": "Ta 0.000 0.000 0.000; C -1.714 1.331 -3.252; C -1.811 1.871 -1.825; N -1.090 1.057 -0.906; H -0.668 1.294 -3.566; H -2.275 1.961 -3.952; H -2.108 0.313 -3.296; H -2.868 1.929 -1.528; H -1.422 2.899 -1.797; Br 2.304 1.083 0.113; Br 0.834 -1.822 -1.572; Br -0.981 -0.771 2.186"}}], "notes_on_the_results": {"doubts": ["ωB97M-V is 0.41 eV from CCSD(T) for e⁻ + Ta(NEt)Br3 → TaBr3 + NEt⁺ (rearranged) + 2 e⁻, so the main value is unsure.", "The singlet of TaBr3 lies too close to its triplet to be sure of its spin.", "In the reference determinant of CCSD(T), NEt⁻ is a mixture of spins (⟨S²⟩ is 1.16, against 0.75 for a pure doublet), which makes CCSD(T) less sure.", "The triplet of Ta(NEt)Br2⁻ lies too close to its singlet to be sure of its spin.", "In ωB97M-V, Ta(NEt)Br2⁻ is a mixture of spins (⟨S²⟩ is 0.22, against 0.00 for a pure singlet), and no energy is corrected for that."]}, "run_times": ["ωB97X-D3(BJ) relaxations of a neutral species, with its vibrations, and its single points in four functionals and with spin–orbit coupling, and its ions at that structure, its Hartree–Fock orbitals and its dipole in small fields, in PySCF, 2 runs (11 to 12 atoms): 2,137 to 2,333 s each on 8 vCPUs (AMD EPYC).", "CCSD(T) in a quadruple-zeta basis, in PySCF, 6 runs (12 atoms): 945 to 7,952 s each on 32 vCPUs (AMD EPYC).", "search over the ions' shapes, conformers and spins, with the learned potential OrbMol-v2, 3 runs (8 to 12 atoms): 32 to 63 s each on 4 vCPUs (AMD EPYC).", "ωB97X-D3(BJ) relaxations of a cation, with its vibrations, and its single points in four functionals and with spin–orbit coupling, in PySCF, 2 runs (11 to 12 atoms): 1,876 to 3,820 s each on 8 vCPUs (AMD EPYC, Intel Xeon).", "ωB97X-D3(BJ) relaxations of an anion, with its vibrations, and its single points in four functionals and with spin–orbit coupling, in PySCF, 2 runs (11 to 12 atoms): 2,858 to 3,965 s each on 8 vCPUs (AMD EPYC).", "ωB97X-D3(BJ) relaxations of a neutral species, with its vibrations, and its single points in four functionals and with spin–orbit coupling, in PySCF (4 atoms): 926 s on 8 vCPUs (AMD EPYC).", "CCSD(T) in a quadruple-zeta basis, in PySCF, 7 runs (4 to 11 atoms): 489 to 5,130 s each on 16 vCPUs (AMD EPYC, Intel Xeon).", "search over shapes, conformers and spins, with the learned potential OrbMol-v2 (8 atoms): 15 s on 4 vCPUs (AMD EPYC).", "ωB97X-D3(BJ) relaxations of a neutral species, with its vibrations, and its single points in four functionals and with spin–orbit coupling, and its ions at that structure, its Hartree–Fock orbitals and its dipole in small fields, in PySCF, 2 runs (1 to 8 atoms): 18 to 377 s each on 4 vCPUs (AMD EPYC).", "CCSD(T) in a quadruple-zeta basis, in PySCF, 6 runs (1 to 8 atoms): 13 to 192 s each on 4 vCPUs (AMD EPYC).", "ωB97X-D3(BJ) relaxations of a cation, with its vibrations, and its single points in four functionals and with spin–orbit coupling, in PySCF, 3 runs (1 to 8 atoms): 17 to 409 s each on 4 vCPUs (AMD EPYC).", "ωB97X-D3(BJ) relaxations of an anion, with its vibrations, and its single points in four functionals and with spin–orbit coupling, in PySCF, 2 runs (1 to 8 atoms): 22 to 404 s each on 4 vCPUs (AMD EPYC, Intel Xeon)."]}